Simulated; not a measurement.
{"formula": "MgHf2Zr", "space_group": "P4/mmm", "property": "relaxed structure and formation energy", "method": {"name": "r²SCAN", "program": "dft", "known_error": "On alloys and other crystals with few anions or none in our tests, it missed measured formation enthalpies by 0.05 eV per atom and volumes by 1.5% on average. Its competing phases and elements may have used any of our builds. Put on one zero, their energies agreed within 0.13 meV per atom in nine of ten, but about one magnetic run in fifty ended in another state."}, "notes": ["A learned potential took the relaxation's first steps, and DFT finished it. No distortion of lower symmetry was looked for, except any that an order of spins or orbitals brings, so the crystal may be unstable against one.", "The values with spin–orbit coupling rest on a further run, with no atom moved. All the others leave it out.", "The hull is built from a list of measured and predicted phases of these elements, in the same method. Most of those were relaxed by a learned potential and then loosely by DFT, which in a few left the potential's cell as it was.", "In our tests the cohesive energies of 22 transition metals missed by 0.4 eV per atom on average, and a compound carries its elements' errors in proportion.", "The states at the Fermi level are averaged over about 0.1 eV.", "The formation energy is relative to hcp Mg, hcp Hf and ω-Zr (lower in r²SCAN than its usual form).", "Our list of phases has no other structure of this formula, so none was compared."], "values": {"formation_energy_eV_per_atom": 0.078, "energy_above_hull_meV_per_atom": 93, "cohesive_energy_eV_per_atom": 4.95, "band_gap_eV": 0.0, "states_at_fermi_level_per_eV_per_atom": 0.97, "unenhanced_sommerfeld_coefficient_mJ_per_K2_per_mol_of_atoms": 2.28, "density_g_per_cm3": 8.71, "volume_Å3_per_atom": 22.53, "magnetic_order": "none", "formation_energy_with_spin_orbit_eV_per_atom": 0.078, "band_gap_with_spin_orbit_eV": 0.0, "states_at_fermi_level_with_spin_orbit_per_eV_per_atom": 0.94, "dimensions_of_bonding": 3, "is_polar": false, "nearest_neighbours_Å": {"Hf–Hf": 3.14, "Mg–Mg": 3.14, "Zr–Zr": 3.14}, "neighbours": {"Mg": "4 Mg at 3.14 Å and 8 Hf at 3.23 Å [cuboctahedron]", "Hf": "4 Hf at 3.14 Å, 4 Zr at 3.14 Å and 4 Mg at 3.23 Å [cuboctahedron]", "Zr": "4 Zr at 3.14 Å and 8 Hf at 3.14 Å [cuboctahedron]"}, "lowest_mixture_of_other_formulas": [{"formula": "MgHf", "space_group": "P4/nmm", "share_of_atoms": 0.5, "formation_energy_eV_per_atom": -0.007, "structure_is_from": "Alexandria"}, {"formula": "HfZr2", "space_group": "P6/mmm", "share_of_atoms": 0.375, "formation_energy_eV_per_atom": -0.03, "structure_is_from": "OQMD"}, {"formula": "Hf", "share_of_atoms": 0.125}], "energy_above_that_mixture_meV_per_atom": 93}, "structure": {"cell": {"a": 3.137, "c": 9.158}, "sites": [["Mg", "1a", 0, 0, 0], ["Hf", "2h", 0.5, 0.5, 0.2567], ["Zr", "1b", 0, 0, 0.5]], "relaxed_in": "r²SCAN", "before_relaxation": {"source": "a calculated one from the Alexandria database", "space_group": "P4/mmm", "cell": {"a": 3.141, "c": 9.167}, "sites": [["Mg", "1a", 0, 0, 0], ["Hf", "2h", 0.5, 0.5, 0.257], ["Zr", "1b", 0, 0, 0.5]]}}, "notes_on_the_results": {"notes": ["No lower state came from starting with parallel or opposed spins."]}, "run_times": {"relaxation_and_ground_state": ["The learned potential PET-MAD, first guess at the structure, which DFT may not use (4 atoms): 12 s on 4 vCPUs (Intel Xeon).", "r²SCAN single point, 18 runs: from 7 s (4 atoms, 384 k-points, light settings) to 29 s (8 atoms, 200 k-points, spin-polarised, light settings) on 4 vCPUs (Intel Xeon), summing to 4.9 min.", "r²SCAN relaxation (4 atoms, 432 k-points, 4 steps): 17 s on 4 vCPUs (Intel Xeon).", "r²SCAN relaxation (4 atoms, 2,250 k-points, 4 steps): 11 s on 16 vCPUs (Intel Xeon).", "r²SCAN single point with band energies (4 atoms, 486 k-points, bands at 234 k-points): 18 s on 4 vCPUs (Intel Xeon).", "r²SCAN single point with density of states (4 atoms, 1,600 k-points): 24 s on 4 vCPUs (Intel Xeon).", "r²SCAN+SOC single point with density of states (4 atoms, 1,600 k-points): 19 s on 16 vCPUs (Intel Xeon).", "Together these used 32 vCPU-minutes."]}}